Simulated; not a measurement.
{"formula": "TlSmGeBr6", "space_group": "P312", "property": "relaxed structure and formation energy", "method": {"name": "r²SCAN+rVV10", "program": "our DFT code"}, "notes": ["A learned potential took the relaxation's first steps, and DFT finished it. No distortion of lower symmetry was looked for, except any that an order of spins or orbitals brings, so the crystal may be unstable against one.", "The values with spin–orbit coupling rest on a further run, with no atom moved. All the others leave it out. In our tests on six compounds, our DFT code and VASP differed by 0.01 eV per atom on average in the coupling's effect on the formation energy.", "The hull is built from a list of measured and predicted phases of these elements, in the same method. Most of those were relaxed by a learned potential and then loosely by DFT, which in a few left the potential's cell as it was.", "Our list of phases has no other structure of this formula, so none was compared.", "Sm is calculated as trivalent, with its 4f electrons held in the core, so their moment and levels are left out. Its PAW file is pslibrary's, regenerated with an added f projector that was set by agreement with VASP.", "Holding 4f in the core leaves false steps in formation energy from one lanthanide to the next. The energy above the hull mostly cancels these steps. A frozen 4f shell overstates the lanthanides' contraction. In our r²SCAN tests against measured cells, insulators' volumes were typically 2% too large with Pr or Nd and 1 to 2% too small with Dy to Tm, against 0.5% too large with Y, La or Lu. Sm's empty 4f level may really lie below the conduction band, and narrow the gap.", "The gap in r²SCAN+rVV10 is usually too narrow, unless a real 4f level lies inside it.", "With spin–orbit coupling a gap in r²SCAN+rVV10 is usually too narrow, so it needn't be nearer the real one than the gap without.", "Its values with spin–orbit coupling are our DFT code's without it, plus the changes that VASP finds in r²SCAN, since our DFT code can't add it with our PAW files that hold 4f electrons in the core."], "structure": {"cell": {"a": 7.3, "c": 6.868}, "sites": [["Tl", "1a", 0, 0, 0], ["Sm", "1d", "1/3", "2/3", 0.5], ["Ge", "1f", "2/3", "1/3", 0.5], ["Br", "6l", 0.3745, 0.006, 0.2626]], "relaxed_in": "r²SCAN+rVV10", "before_relaxation": {"source": "a calculated one from the Alexandria database", "space_group": "P312", "cell": {"a": 7.387, "c": 7.273}, "sites": [["Tl", "1a", 0, 0, 0], ["Sm", "1d", "1/3", "2/3", 0.5], ["Ge", "1f", "2/3", "1/3", 0.5], ["Br", "6l", 0.37, 0.0044, 0.2761]]}}, "values": {"formation_energy_eV_per_atom": -1.33, "energy_above_hull_meV_per_atom": 50, "band_gap_eV": 3.38, "gap_is_direct": false, "least_direct_gap_eV": 3.65, "density_g_per_cm3": 4.75, "volume_Å3_per_atom": 35.22, "magnetic_order_without_4f_moments": "none", "formation_energy_with_spin_orbit_eV_per_atom": -1.31, "band_gap_with_spin_orbit_eV": 3.21, "least_direct_gap_with_spin_orbit_eV": 3.39, "dimensions_of_bonding": 3, "is_polar": false, "nearest_neighbours_Å": {"Ge–Br": 2.8, "Sm–Br": 2.85, "Tl–Br": 3.26}, "neighbours": {"Tl": "6 Br at 3.26 Å [TlBr₆ octahedron]", "Sm": "6 Br at 2.85 Å [SmBr₆ octahedron, angles 82 to 97°]", "Ge": "6 Br at 2.80 Å [GeBr₆ octahedron, angles 85 to 97°]", "Br": "1 Ge at 2.80 Å, 1 Sm at 2.85 Å and 1 Tl at 3.26 Å"}, "lowest_mixture_of_other_formulas": [{"formula": "Tl2SmBr5", "space_group": "Pnma", "share_of_atoms": 0.444, "formation_energy_eV_per_atom": -1.6, "structure_is_from": "Alexandria"}, {"formula": "GeBr2", "space_group": "P2_1/c", "share_of_atoms": 0.333, "formation_energy_eV_per_atom": -0.563, "structure_is_from": "the Materials Project"}, {"formula": "SmBr3", "space_group": "Cmcm", "share_of_atoms": 0.222, "formation_energy_eV_per_atom": -2.167, "structure_is_from": "the Materials Project"}], "energy_above_that_mixture_meV_per_atom": 50}, "notes_on_the_results": {"notes": ["Through its 6 Br, Tl shares corners with 6 Sm and 6 Ge. Through its 6 Br, Sm shares edges with 3 Ge, and corners with 6 Tl. Through its 6 Br, Ge shares edges with 3 Sm, and corners with 6 Tl.", "The formation energy is relative to hcp Tl, rhombohedral Sm, diamond Ge and solid Br₂.", "No moments survive from a start with parallel spins.", "The band gap is indirect, from Γ to a point near k = (0.44, −0.22, 0.28). The least direct gap lies at a point near k = (0.44, −0.22, 0.19). Here k is in the reciprocal axes of the conventional cell.", "In VASP's r²SCAN, the gap with spin–orbit coupling is 3.24 eV, against 3.41 eV without it. Its band edges weren't searched for again with spin–orbit coupling, so its gap with that may be too wide."], "on_the_method": {"known_error": "On compounds with a large volume per atom in our tests, it missed measured formation enthalpies by 0.06 eV per atom and volumes by 1.7% on average. Its competing phases and elements may have used any of our builds. Put on one zero, their energies agreed within 0.13 meV per atom in nine of ten, but about one magnetic run in fifty ended in another state."}}, "run_times": {"relaxation_and_ground_state": ["The learned potential PET-OMat, first guess at the structure, which DFT may not use (9 atoms): 11 s on 4 vCPUs (AMD EPYC).", "Our DFT code, r²SCAN+rVV10 single point (9 atoms, 4×4×4 k-mesh, spin-polarised): 18 s on 4 vCPUs (Intel Xeon).", "Our DFT code, r²SCAN+rVV10 relaxation, 2 runs (9 atoms): 10 s (150 k-points, 2 steps) and 13 s (4×4×4 k-mesh, 7 steps) on 16 vCPUs (Intel Xeon).", "Our DFT code, r²SCAN+rVV10 single point with band energies, 2 runs (9 atoms, 4×4×4 k-mesh): 14 s (bands at 34 k-points) and 14 s (bands at 15 k-points) on 4 vCPUs (Intel Xeon)."]}}